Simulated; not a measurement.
{"formula": "SnS", "space_group": "Pnma", "property": "relaxed structure and ground state", "method": {"name": "MS2", "program": "VASP 6.6.1", "in_general": "The crystal is relaxed with density functional theory in VASP, a plane-wave PAW code, using MS2, a meta-GGA functional, with spin. DFT starts from a learned potential's guess (PET-MAD or PET-OMat) where that lies near the starting structure, and from the starting structure too where the guess goes far. A few collinear magnetic orders are tried wherever a moment survives, and the relaxation keeps the starting symmetry unless such an order lowers it. All this is at 0 K, for perfectly ordered crystals, without zero-point energy, spin–orbit coupling, a Hubbard U or long-range dispersion forces. VASP gives the energies, forces and stresses, and our own optimiser moves the atoms and the cell, with the stress corrected for the finite cutoff. In our tests, runs on one structure settled in states up to 0.17 eV per atom apart, and volumes were up to 8% too small."}, "values": {"volume_Å3_per_atom": 24.09, "density_g_per_cm3": 5.2, "formation_energy_eV_per_atom": -0.453, "band_gap_eV": 0.69, "least_direct_gap_eV": 0.92, "magnetic_order": "none"}, "structure": {"cell": {"a": 11.083, "b": 3.96, "c": 4.391}, "sites": [["Sn", "4c", 0.1161, 0.25, 0.1218], ["S", "4c", 0.3511, 0.25, 0.0158]], "relaxed_in": "MS2", "starting_structure": "a measured one from the Crystallography Open Database", "before_relaxation": {"space_group": "Pnma", "cell": {"a": 11.2, "b": 3.987, "c": 4.334}, "sites": [["Sn", "4c", 0.1194, 0.25, 0.1198], ["S", "4c", 0.3508, 0.25, 0.0207]]}}, "measured": ["Measured at an unlisted temperature: a = 11.200 Å, b = 3.987 Å and c = 4.334 Å (Zeitschrift für Kristallographie 148, 295, 1978; COD 8104281). The relaxed volume is 0.4% smaller. In the measured cell, the relaxed fractional coordinates put every atom within 0.04 Å of its measured place."], "notes_on_the_results": {"notes": ["Relaxed SnS: space group Pnma, 8 atoms in the primitive cell, 24.09 Å³ per atom, 5.20 g/cm³", "Neighbours: Sn has 6 S (3 at 2.65 and 3 at 3.34 Å) and 2 Sn at 3.42 Å. S has 6 Sn (3 at 2.65 and 3 at 3.34 Å).", "The strongest bonds, judged by their lengths, form layers, and the shortest contact between those is Sn–S at 3.34 Å.", "Formation energy: −0.453 eV per atom, from white Sn (space group I4_1/amd; MS2 puts this form 43 meV per atom lower than grey Sn) and orthorhombic S₈ (space group Fddd).", "Magnetism: no moments survive from a start with parallel spins.", "Band gap (MS2): 0.69 eV, indirect, from a point near k = (0.01, 0, 0.45) to a point near k = (0, 0.31, 0). The least direct gap is 0.92 eV, at a point near k = (0, 0.3, 0). Here k is in the reciprocal axes of the conventional cell."]}, "run_times": {"this_calculation": ["VASP, MS2 single point (8 atoms, 24 k-points, spin-polarised, light settings): 4.3 min on 4 vCPUs (Intel Xeon).", "The learned potential PET-OMat, finite-difference Hessian to precondition DFT's relaxation, 2 runs (8 atoms): 10 to 14 s each on 4 vCPUs (AMD EPYC).", "VASP, MS2 relaxation (8 atoms, 24 k-points, 6 steps): 10 min on 4 vCPUs (AMD EPYC).", "VASP, MS2 relaxation (8 atoms, 100 k-points, 6 steps): 7.0 min on 16 vCPUs (AMD EPYC).", "VASP, MS2 single point with band energies (8 atoms, 50 k-points, bands at 176 k-points): 27 min on 4 vCPUs (AMD EPYC).", "Together these used 4.7 vCPU-hours."]}}